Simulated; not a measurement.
{"formula": "Sc2Fe3Si5", "space_group": "P4/mnc", "property": "relaxed structure and formation energy", "method": {"name": "r²SCAN", "program": "dft", "known_error": "On magnetic metals in our tests, it missed measured formation enthalpies by 0.08 eV per atom and volumes by 2% on average. Its competing phases and elements may have used one too. Put on one zero, their energies agreed within 0.13 meV per atom in nine of ten, but about one magnetic run in fifty ended in another state."}, "notes": ["A learned potential took the relaxation's first steps, and DFT finished it. No distortion of lower symmetry was looked for, except any that an order of spins or orbitals brings, so the crystal may be unstable against one.", "The hull is built from a list of measured and predicted phases of these elements, in the same method. Most of those were relaxed by a learned potential and then loosely by DFT, which in a few left the potential's cell as it was.", "In our tests the cohesive energies of 22 transition metals missed by 0.4 eV per atom on average, and a compound carries its elements' errors in proportion.", "The states at the Fermi level are averaged over about 0.1 eV.", "A label such as Fe1 counts that element's sites, in the structure's order.", "The formation energy is relative to hcp Sc (ferromagnetic in r²SCAN, unlike the real metal; the moments lower it by about 40 meV per atom), ferromagnetic bcc Fe and diamond Si.", "r²SCAN puts the magnetic metals Cr, Fe and Co too low in energy beside many of their compounds, so one that has been made can seem unstable, most of all where that element is among its competing phases. In our tests, the formation energies of CoSb, Co₂P, Zr₂Co, HfCo₂, FeGe, FeSi and Cr₃Si lay about 0.1 to 0.2 eV per atom above measured ones, but those of Pt's alloys with Cr or Fe (CrPt₃, FePt, FePt₃ and Fe₃Pt) lay about as far below."], "caution": "Some of these results are doubtful; see the notes after them.", "structure": {"cell": {"a": 10.092, "c": 5.244}, "sites": [["Sc", "8h", 0.069, 0.2367, 0], ["Fe", "4d", 0, 0.5, 0.25], ["Fe", "8h", 0.3564, 0.623, 0], ["Si", "4e", 0, 0, 0.2492], ["Si", "8g", 0.1775, 0.6775, 0.25], ["Si", "8h", 0.1812, 0.4732, 0]], "relaxed_in": "r²SCAN", "before_relaxation": {"source": "a calculated one from the Materials Project", "space_group": "P4/mnc", "cell": {"a": 10.093, "c": 5.251}, "sites": [["Sc", "8h", 0.0688, 0.2366, 0], ["Fe", "4d", 0, 0.5, 0.25], ["Fe", "8h", 0.3564, 0.6233, 0], ["Si", "4e", 0, 0, 0.2504], ["Si", "8g", 0.1776, 0.6776, 0.25], ["Si", "8h", 0.1811, 0.4732, 0]]}}, "values": {"formation_energy_eV_per_atom": -0.549, "energy_above_hull_meV_per_atom": 0, "cohesive_energy_eV_per_atom": 5.09, "band_gap_eV": 0.0, "states_at_fermi_level_per_eV_per_atom": 0.36, "unenhanced_sommerfeld_coefficient_mJ_per_K2_per_mol_of_atoms": 0.84, "density_g_per_cm3": 4.95, "volume_Å3_per_atom": 13.35, "magnetic_order": "antiferromagnetic", "kind_of_order_is_decided_in_this_method": false, "net_moment_μB_per_formula_unit": 0.0, "dimensions_of_bonding": 3, "is_polar": false, "nearest_neighbours_Å": {"Fe–Si": 2.27, "Sc–Si": 2.64}, "neighbours": {"Sc": "9 Si at 2.64 to 2.94 Å, 7 Fe at 2.96 to 3.39 Å and 2 Sc at 3.52 Å", "Fe1": "6 Si (4 at 2.27 and 2 at 2.53 Å), 2 Fe at 2.62 Å and 4 Sc at 3.04 Å [cuboctahedron]", "Fe2": "6 Si (3 at 2.30, 2 at 2.32 and 1 at 2.33 Å), 2 Fe at 2.70 Å and 2 Sc at 2.96 Å", "Si1": "4 Fe at 2.32 Å, 2 Si at 2.61 and 2.63 Å and 4 Sc at 2.81 Å", "Si2": "3 Fe (2 at 2.30 and 1 at 2.53 Å), 4 Si (2 at 2.44 and 2 at 2.62 Å) and 4 Sc at 2.94 Å", "Si3": "4 Fe (2 at 2.27, 1 at 2.30 and 1 at 2.33 Å), 2 Si at 2.44 Å and 3 Sc (1 at 2.64 and 2 at 2.78 Å)"}, "lowest_mixture_of_other_formulas": [{"formula": "ScFe2Si2", "space_group": "Pbcm", "share_of_atoms": 0.5, "formation_energy_eV_per_atom": -0.567, "structure_is_from": "the Materials Project"}, {"formula": "FeSi2", "space_group": "Cmce", "share_of_atoms": 0.3, "formation_energy_eV_per_atom": -0.284, "structure_is_from": "the Materials Project"}, {"formula": "ScSi", "space_group": "Cmcm", "share_of_atoms": 0.2, "formation_energy_eV_per_atom": -0.87, "structure_is_from": "the Materials Project"}], "energy_above_that_mixture_meV_per_atom": -7}, "measured": ["Measurements find no magnetic order (quoted by Samsel-Czekała and Winiarski, arXiv:1409.1866, 2014).", "The measured superconducting critical temperature is 4.4 K (quoted by Singh and Ramakrishnan, arXiv:0801.0567, 2008).", "Measured: band gap 0 eV (tP40 (Fe3Sc2Si5 type), a metal, no gap).", "Measured: density 4.82 g/cm³."], "notes_on_the_results": {"notes": ["Another structure of this formula, one built by analogy with a form of Sc₂Co₃Si₅, in space group Ibam, lies 15 meV per atom above the crystal.", "The relaxed crystal is itself among the listed phases, one from the Materials Project, and the Materials Project or the COD lists a sample in its space group.", "The magnetic order is undecided, since the lowest states are too close to rank with confidence. DFT often gives a metal weak moments that the real one lacks, so this one's may not be real."]}, "run_times": {"relaxation_and_ground_state": ["The learned potential PET-OMat, first guess at the structure, which DFT may not use (40 atoms): 10 s on 4 vCPUs (Intel Xeon).", "r²SCAN single point (40 atoms, 24 k-points, spin-polarised): 2.0 min on 4 vCPUs (AMD EPYC).", "r²SCAN single point, 37 runs: from 13 s (40 atoms, 80 k-points, light settings) to 6.2 min (40 atoms, 160 k-points, spin-polarised) on 16 vCPUs (AMD EPYC), summing to 53 min.", "r²SCAN relaxation, 3 runs (40 atoms, 72 k-points): from 31 s (6 steps) to 2.3 min (spin-polarised, 9 steps) on 16 vCPUs (AMD EPYC), summing to 4.7 min.", "r²SCAN single point, 13 runs (spin-polarised, light settings): from 5.5 min to 16 min (both of those: 40 atoms, 80 k-points) on 16 vCPUs (AMD EPYC), summing to 2.5 h.", "r²SCAN single point, 14 runs (40 atoms, 80 k-points, spin-polarised, light settings): 2.0 to 22 min each on 32 vCPUs, summing to 2.3 h.", "r²SCAN single point, with its SCF unconverged, 8 runs (40 atoms, 80 k-points, spin-polarised, light settings): 4.7 to 13 min each on 16 vCPUs (AMD EPYC), summing to 69 min.", "r²SCAN single point with band energies (40 atoms, 160 k-points, bands at 103 k-points, spin-polarised): 3.0 min on 16 vCPUs (AMD EPYC).", "Together these used 146 vCPU-hours."]}}